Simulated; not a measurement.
{"formula": "BaCrSn2F8", "space_group": "P-1", "property": "refractive index and optical absorption", "method": {"name": "r²SCAN+U+rVV10 by independent particles, moved to HSE06's gap, without excitons, local fields, phonons or spin–orbit coupling", "program": "dft", "known_error": "We have no test on magnets, and in our tests on 54 other crystals with direct gaps over 1.2 eV, it missed the refractive index measured below the gap by 3% on average."}, "notes": ["In a magnet one shift for all transitions is crude, and those within an ion's own shell, which colour many such crystals, are missing.", "The onsets share the error of HSE06's gap. In our tests on 44 magnetic insulators of 3d metals, HSE06 missed the measured gap, mostly an edge of absorption, by 0.7 eV on average, and was usually too wide.", "The remaining notes are on the crystal's structure and ground state.", "In our tests on five chlorides and bromides, the gap in r²SCAN with a U was up to 1.5 eV too narrow. We have tested no fluoride, whose gap may be several eV too narrow.", "r²SCAN+U+rVV10 can choose the wrong magnetic order, or give one to a crystal that really has none."], "caution": "The crystal's structure or ground state is in some doubt; see the notes after the results.", "values": {"refractive_index_at_long_wavelengths": 1.8, "electronic_permittivity": 3.23, "refractive_index_at_589_nm": 1.84, "refractive_index_at_589_nm_by_polarisation": {"at 33° from c": 1.8, "at 55° from b": 1.84, "at 36° from b": 1.89}, "birefringence_at_long_wavelengths": 0.069, "birefringence_at_589_nm": 0.092, "abbe_number": 23, "onset_of_direct_absorption_at_1_per_μm_eV": 3.81, "onset_above_band_gap_eV": 0.26, "onset_of_direct_absorption_at_10_per_μm_eV": 4.33, "direct_absorption_at_589_nm_per_μm": 0, "efficiency_of_an_ideal_solar_cell_0.5_μm_thick_by_direct_absorption_percent": 0.4}, "structure": {"cell": {"a": 4.199, "b": 6.333, "c": 7.556, "alpha": 79.88, "beta": 68.04, "gamma": 87.25}, "sites": [["Ba", "1a", 0, 0, 0], ["Cr", "1b", 0, 0, 0.5], ["Sn", "2i", 0.3545, 0.4952, 0.2651], ["F", "2i", 0.2227, 0.8522, 0.6679], ["F", "2i", 0.1153, 0.404, 0.8117], ["F", "2i", 0.2984, 0.8655, 0.2792], ["F", "2i", 0.5243, 0.7009, -0.0297]], "relaxed_in": "r²SCAN+U+rVV10 (U = 1 eV on Cr)", "starting_structure": "a calculated one from the Alexandria database"}, "ground_state": {"method": "r²SCAN+U+rVV10", "program": "dft", "energy_above_hull_meV_per_atom": 72, "magnetic_order": "antiferromagnetic"}, "notes_on_the_results": {"notes": ["Every transition is moved up by 0.86 eV, which makes the least direct gap 3.56 eV, as in HSE06. That is also its band gap.", "The transition across r²SCAN+U+rVV10's least direct gap is forbidden or nearly so: its Kane energy 2|p|²/m is under 0.01 eV. The first transition at that point whose mean Kane energy is 1 eV or more lies 2.00 eV higher.", "Some polarisation reaches 1 per μm at 3.69 eV, and at 4.22 eV all of them do, a spread of 0.53 eV. The first polarisation lies at 33° from b and the last at 9° from c, 88° apart.", "Up to 11 eV, the mean ε₂, smoothed, has peaks of 4.4 at 6.2 eV and 2.3 at 9.3 eV.", "The remaining notes are on the crystal's structure and ground state.", "The crystal's relaxation moved far from the starting structure.", "The crystal's strongest bonds, judged by their lengths, formed layers before its relaxation, and now form a three-dimensional network."]}, "run_times": {"this_property": ["HSE06 single point with band energies (24 atoms, 24 k-points, bands at 4 k-points, spin-polarised): 64 s on 16 vCPUs (AMD EPYC).", "r²SCAN+U+rVV10 single point with independent-particle optics, 2 runs (24 atoms, 120 k-points, spin-polarised): 68 s (1 k-point for the optics, 59 empty bands) and 49 min (97 empty bands) on 16 vCPUs (AMD EPYC).", "Together these used 14 vCPU-hours."]}}